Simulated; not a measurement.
{"formula": "KLaSiS4", "space_group": "P2_1", "property": "large polarons", "method": {"name": "r²SCAN+rVV10, by Fröhlich's model and Feynman's solution of it, from the band masses, the Born charges and the vibrations at Γ, with the response to a field in r²SCAN", "program": "dft", "known_error": "In our tests on six simple semiconductors and halides, the electrons' coupling lay within 20% of the value that follows from measurements in five (listed by Devreese, arXiv:cond-mat/0004497) and was half of it in CuCl (whose measured phonon we took from memory), and holes, edges of d or f bands and compounds of Pb, Bi or Po weren't tested."}, "notes": ["Masses are in electron masses, at the polar phonons' energy from each band edge, and α is the Fröhlich coupling. The model leaves out short-range forces, which can trap a carrier whatever its α.", "Here k is in the reciprocal vectors of the cell that is given.", "The remaining notes are on the crystal's structure and ground state.", "The gap in r²SCAN+rVV10 is typically 20 to 30% too narrow, by our tests."], "structure": {"cell": {"a": 6.567, "b": 6.609, "c": 8.597, "beta": 107.56}, "sites": [["K", "2a", 0.2222, 0, 0.4324], ["La", "2a", 0.2679, 0.0113, 0.9477], ["Si", "2a", 0.2886, 0.4918, 0.1903], ["S", "2a", 0.0935, 0.4913, 0.3436], ["S", "2a", 0.108, 0.4686, 0.9383], ["S", "2a", 0.4869, 0.7519, 0.2264], ["S", "2a", 0.4892, 0.7495, 0.7643]], "relaxed_in": "r²SCAN+rVV10", "starting_structure": "a calculated one from the Materials Project"}, "values": {"electron_frohlich_coupling": 3.92, "electron_polaron_binding_meV": 104, "electron_polaron_mass_m_e": 3.8, "hole_frohlich_coupling": null, "hole_polaron_binding_meV": null, "hole_polaron_mass_m_e": null, "mean_longitudinal_polar_phonon_meV": 25}, "ground_state": {"method": "r²SCAN+rVV10", "program": "dft", "energy_above_hull_meV_per_atom": 0, "magnetic_order": "none"}, "notes_on_the_results": {"notes": ["ε∞ is 4.39 and ε₀ is 11.4, and 1/ε∞ − 1/ε₀, as a mean over directions, is 0.135. The longitudinal polar modes that screen most lie between 10 and 67 meV. One mean stands for them only roughly.", "Electrons, at a point near k = (0.42, 0, −0.08): the conductivity mass is 1.4, and α uses ⟨√m⟩² = 1.4. Summed over the polar modes, α is 3.92, and with a mean phonon of 25 meV the length √(ħ/2mω) is 10.3 Å. The polaron is bound by 104 meV, and its mass is 3.8.", "Holes, at Γ: the conductivity mass is 0.70, and α uses ⟨√m⟩² = 1.4. Summed over the polar modes, α is 3.63, and with a mean phonon of 27 meV the length √(ħ/2mω) is 10.0 Å. The polaron is bound by 102 meV, and its mass is 8.8. With the band's anisotropy, the coupling is taken to add to the polaron's mass as α = 6.82 would in a round band. By direction and band, the masses run from about 0.25 to 17 or more, so one mass stands for them only roughly. The polaron's mass is unsure, since at so strong a coupling it rises steeply with any error in α, and the carrier may trap itself. None of these numbers for the holes counts as a value, since in r²SCAN+rVV10 another valley at a point near k = (0.48, 0, −0.52), or a flat stretch of the band, lies within 0.05 eV of their edge, and the model leaves that out."]}, "run_times": {"this_property": ["r²SCAN+rVV10 finite-difference Γ-point phonons with their ground state (14 atoms, 24 k-points): 2.1 min on 16 vCPUs (Intel Xeon).", "r²SCAN DFPT permittivity and Born charges with their ground state (14 atoms, 24 k-points, further k-points of its own for the field's response): 30 s on 16 vCPUs (AMD EPYC).", "r²SCAN+rVV10 single point with band energies, 2 runs (14 atoms, 24 k-points): 18 s (bands at 105 k-points) and 76 s (bands at 197 k-points) on 16 vCPUs (Intel Xeon).", "r²SCAN+rVV10 single point with band energies, 3 runs (14 atoms, 24 k-points): from 17 s (bands at 1 k-point) to 24 s (bands at 10 k-points) on 4 vCPUs (Intel Xeon), summing to 61 s.", "Together these used 71 vCPU-minutes."]}}